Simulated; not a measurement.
{"reaction": "ReO3(OtBu) → ReO3 + OtBu", "what": "Loss of OtBu from (tert-butoxo)trioxorhenium as a radical, in the gas", "ligands": {"OtBu": "tert-butoxo"}, "about": "Each species is calculated as one uncharged molecule in vacuum, in its lowest form found, whatever its form in a real solid, liquid or vapour. Molecules are chosen to fill series, and some have never been made.", "series": ["Loss of X from ReO3X as a radical, in the gas"], "method": {"program": "The DFT code, in Gaussian basis sets, with all electrons and scalar relativity (X2C).", "structures": "Shapes, conformers and spins were searched with the learned potential OrbMol-v2. The lowest few of each spin were then relaxed in PBE0-D3(BJ), which also gave the harmonic vibrations. That used x2c-TZVPPall on C and H, and the energies' basis on other atoms.", "energies": "Single points on those structures, each with a search for lower electronic states, in x2c-TZVPPall (quadruple zeta from K on) with added diffuse functions, and with no counterpoise correction. Open shells are unrestricted, and so is a singlet where that lowers it. Each species has the spin that is lowest in ωB97M-V, which is the main method. ωB97M(2) is a double hybrid. Its second-order term can fail badly for a partly filled d shell, above all in the first row.", "CCSD(T)": "On restricted Hartree–Fock orbitals, in x2c-TZVPPall, plus MP2's change on going to x2c-QZVPPall with added diffuse functions. Hf to Hg instead have cc-pwCVTZ-PP and cc-pwCVQZ-PP, with core potentials. The valence is correlated, with any shells just under it, and the rest is frozen. It isn't extrapolated to a complete basis.", "thermal_terms": "An ideal gas at 1 bar, of rigid rotors with PBE0-D3(BJ)'s unscaled harmonic vibrations. The entropy of modes under about 100 cm⁻¹ is damped by Grimme's formula. Only one conformer counts, so entropies and free energies of floppy molecules are rough. All the methods share these terms, and the spin–orbit shift.", "charges_and_bond_orders": "Intrinsic charges and spin populations come from the DFT code's own form of intrinsic atomic orbitals, and bond orders are Wiberg–Mayer indices in similar orbitals.", "spin_orbit_coupling": "Its shift is that of self-consistent two-component PBE0, in a triple-zeta basis with spin–orbit core potentials on heavy atoms. A light degenerate radical has its first-order lowering instead, and a free F, Cl or Br atom has its hydride's shift plus that lowering (an atom's from the DFT code's built-in PBE atom)."}, "check_against_measurements": "This reaction counts as unchecked, as the check had too few cases like it. On 30 measured transition metals' bond enthalpies (nearly all to F, Cl or methyl, and none of them to Zr or Hf), ωB97M-V is off by a mean of 18 kJ/mol (4.8%), and passes the marks that were set beforehand.", "check_of_the_search": "Of 139 random reactions that were searched again, with 2.5 times the effort and other random starts, 0 of 263 species and 2 of 32 saddles came out over 4 kJ/mol lower. The largest fall in a barrier was 41 kJ/mol (13%). The reaction enthalpies moved by a mean of 0.1 kJ/mol (0.04%). That leaves out 1 whose repeat hadn't ended.", "products_less_reactants": {"enthalpy_at_298_K_kJ_per_mol": {"ωB97M-V": 406.9, "PBE0-D3(BJ)": 411.0, "r²SCAN-D4": 420.9, "ωB97M(2)": 426.6, "CCSD(T)": 422.7}, "agreement": "The 5 values agree on its sign. They span 20 kJ/mol, or 5% of ωB97M-V's.", "its_parts_kJ_per_mol": {"ωB97M-V electronic energy": 419.8, "spin–orbit shift": -2.8, "PBE0-D3(BJ) zero-point energy": -12.2, "heating to 298 K": 2.0}, "PBE0-D3(BJ)_entropy_at_298_K_J_per_mol_K": 182, "ωB97M-V_Gibbs_energy_at_1_bar_kJ_per_mol": {"298 K": 353, "500 K": 314, "700 K": 275}, "D3(BJ)_dispersion's_part_of_PBE0's_value_kJ_per_mol": 16.1}, "the_broken_bond_in_PBE0-D3(BJ)": {"ligand": "OtBu", "distances_Å": {"Re–O": 1.828}, "bond_order": 0.87, "relaxed_force_constant_N_per_m": 490, "ligand's_intrinsic_charge_e": -0.26, "ligand's_Bader_charge_e": -0.42, "electronic_energy_to_part_the_unrelaxed_fragments_kJ_per_mol": 447, "their_relaxation_afterwards_kJ_per_mol": {"the rest": -13, "the ligand": -10}}, "ceilings_on_the_rate": {"method": "A rough ceiling, as no path was searched: the equilibrium constant, times the rate at which the two products would rejoin if every collision of hard spheres 5 Å across did so, and at most kT/h. A barrier to rejoining, a change of spin or the need to line up makes the real rate lower, perhaps by powers of ten. It's the forward rate alone, in the high-pressure limit, so a small molecule at a reactor's pressure can be far slower, and a surface far faster. The rates aren't checked against measurements, and an error of 10 kJ/mol changes one 8-fold at 300 °C. The methods share their entropies, whose error can be tenfold too, and isn't in the spread.", "200 °C": {"log10_of_the_rate_per_s": {"ωB97M-V": -25.5, "PBE0-D3(BJ)": -26.0, "r²SCAN-D4": -27.1, "ωB97M(2)": -27.7, "CCSD(T)": -27.3}, "spread_across_methods_in_powers_of_ten": 2.2, "in_ωB97M-V": {"set_by": "the products' parting", "ΔH_kJ_per_mol": 405, "log10_of_the_prefactor_of_exp(−ΔH/RT)_per_s": 19.2}}, "300 °C": {"log10_of_the_rate_per_s": {"ωB97M-V": -17.7, "PBE0-D3(BJ)": -18.0, "r²SCAN-D4": -18.9, "ωB97M(2)": -19.5, "CCSD(T)": -19.1}, "spread_across_methods_in_powers_of_ten": 1.8, "in_ωB97M-V": {"set_by": "the products' parting", "ΔH_kJ_per_mol": 404, "log10_of_the_prefactor_of_exp(−ΔH/RT)_per_s": 19.2}}, "400 °C": {"log10_of_the_rate_per_s": {"ωB97M-V": -12.1, "PBE0-D3(BJ)": -12.5, "r²SCAN-D4": -13.2, "ωB97M(2)": -13.7, "CCSD(T)": -13.4}, "spread_across_methods_in_powers_of_ten": 1.5, "in_ωB97M-V": {"set_by": "the products' parting", "ΔH_kJ_per_mol": 403, "log10_of_the_prefactor_of_exp(−ΔH/RT)_per_s": 19.1}}}, "species": [{"species": "ReO3(OtBu)", "name": "(tert-butoxo)trioxorhenium", "formula": "C4H9O4Re", "spin": "singlet", "starts_relaxed": {"by the learned potential": 24, "by DFT, until clearly higher": 3}, "in_PBE0-D3(BJ)": {"bonds_to_the_centre": [{"ligand": "O", "count": 3, "distances_Å": {"Re–O": 1.692}, "bond_order": 1.58, "relaxed_force_constant_N_per_m": 914, "ligand's_intrinsic_charge_e": -0.6}, {"ligand": "OtBu", "count": 1, "distances_Å": {"Re–O": 1.828}, "bond_order": 0.87, "relaxed_force_constant_N_per_m": 490, "ligand's_intrinsic_charge_e": -0.26}], "angles_degrees": {"O–Re–O": [108, 109, 110]}, "centre's_charge_e": {"intrinsic": 2.09, "Bader": 2.95}, "dipole_moment_D": 5.13, "highest_filled_level_eV": -9.26, "orbital_gap_eV": 6.83, "zero_point_energy_kJ_per_mol": 357.1, "entropy_at_298_K_J_per_mol_K": 439, "strongest_harmonic_infrared_bands_[cm⁻¹,km/mol]": [[930, 46], [959, 416], [1019, 384], [1190, 102], [1400, 51]], "atoms_Å": "Re 0.000 0.000 0.000; O -0.458 1.567 0.443; O -0.564 -1.120 1.139; O -0.652 -0.387 -1.514; C 2.268 -2.218 -1.052; C 2.795 -1.143 -0.122; C 2.968 -1.655 1.293; C 4.064 -0.512 -0.657; O 1.826 -0.050 -0.067; H 2.060 -1.809 -2.041; H 1.354 -2.669 -0.657; H 3.010 -3.011 -1.156; H 2.025 -2.038 1.686; H 3.325 -0.860 1.947; H 3.697 -2.467 1.305; H 3.901 -0.115 -1.660; H 4.390 0.300 -0.007; H 4.857 -1.259 -0.704"}}, {"species": "ReO3", "name": "rhenium trioxide", "formula": "O3Re", "spin": "doublet", "⟨S²⟩_in_ωB97M-V": 0.754, "starts_relaxed": {"by the learned potential": 16, "by DFT, until clearly higher": 5}, "in_PBE0-D3(BJ)": {"bonds_to_the_centre": [{"ligand": "O", "count": 3, "distances_Å": {"Re–O": 1.691}, "bond_order": 1.67, "relaxed_force_constant_N_per_m": 907, "ligand's_intrinsic_charge_e": -0.6}], "angles_degrees": {"O–Re–O": [115]}, "centre's_charge_e": {"intrinsic": 1.79, "Bader": 2.48}, "centre's_intrinsic_spin_population": 0.97, "dipole_moment_D": 1.92, "highest_filled_level_eV": -8.9, "orbital_gap_eV": 3.92, "zero_point_energy_kJ_per_mol": 23.7, "entropy_at_298_K_J_per_mol_K": 299, "strongest_harmonic_infrared_bands_[cm⁻¹,km/mol]": [[189, 18], [332, 2], [1021, 354], [1072, 7]], "atoms_Å": "Re 0.000 0.000 0.000; O 0.429 0.712 -1.473; O 1.288 -0.631 0.896; O -1.385 -0.969 -0.046"}}, {"species": "OtBu", "name": "tert-butoxyl radical", "formula": "C4H9O", "smiles": "CC(C)(C)[O]", "spin": "doublet", "⟨S²⟩_in_ωB97M-V": 0.754}], "run_times": ["search over shapes, conformers and spins, with the learned potential OrbMol-v2, 3 runs (4 to 18 atoms): 17 to 83 s each on 4 vCPUs (AMD EPYC, Intel Xeon).", "PBE0-D3(BJ) relaxations and vibrations, in the DFT code (18 atoms): 870 s on 8 vCPUs (AMD EPYC).", "single points in four functionals, with PBE0's charges and bond orders, in the DFT code (18 atoms): 216 s on 8 vCPUs (AMD EPYC).", "PBE0-D3(BJ) relaxations and vibrations, in the DFT code, 2 runs (4 to 14 atoms): 50 to 353 s each on 4 vCPUs (AMD EPYC).", "single points in four functionals, with PBE0's charges and bond orders, in the DFT code, 2 runs (4 to 14 atoms): 35 to 85 s each on 4 vCPUs (AMD EPYC).", "PBE0 single points without and with spin–orbit coupling, in the DFT code (18 atoms): 23 s on 8 vCPUs (AMD EPYC).", "CCSD(T) in a triple-zeta basis, and MP2 in a quadruple-zeta one, in the DFT code (18 atoms): 560 s on 32 vCPUs (AMD EPYC).", "PBE0 single points without and with spin–orbit coupling, in the DFT code, 2 runs (4 to 14 atoms): 11 to 50 s each on 4 vCPUs (AMD EPYC).", "CCSD(T) in a triple-zeta basis, and MP2 in a quadruple-zeta one, in the DFT code (4 atoms): 109 s on 8 vCPUs (AMD EPYC).", "CCSD(T) in a triple-zeta basis, and MP2 in a quadruple-zeta one, in the DFT code (14 atoms): 158 s on 16 vCPUs (AMD EPYC).", "PBE0-D3(BJ) single points of the two unrelaxed fragments, in the DFT code (14 atoms): 18 s on 8 vCPUs (Intel Xeon)."]}